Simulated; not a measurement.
{"formula": "RbNa(BF4)2", "space_group": "R-3m", "property": "refractive index and optical absorption", "method": {"name": "r²SCAN by independent particles, moved to HSE06's gap, without excitons, local fields, phonons or spin–orbit coupling", "program": "dft", "known_error": "In our tests on 54 crystals with direct gaps over 1.2 eV, it missed the refractive index measured below the gap by 3% on average, while Abbe numbers were about a quarter too high, and absorption near the edge was often only half the measured."}, "notes": ["The onsets rest on HSE06's gap, which is too narrow in such halides, and leave out excitons, which lower a real edge and so take back part of that error. In our tests on five, that gap lay from 1.5 eV under the measured edge of absorption to 0.3 above it.", "The remaining notes are on the crystal's structure and ground state.", "The gap of a halide in r²SCAN is typically 25 to 35% too narrow, by our tests."], "structure": {"cell": {"a": 5.295, "c": 18.954}, "sites": [["Rb", "3a", 0, 0, 0], ["Na", "3b", 0, 0, 0.5], ["B", "6c", 0, 0, 0.2272], ["F", "6c", 0, 0, 0.1537], ["F", "18h", 0.1443, 0.8557, 0.2521]], "relaxed_in": "r²SCAN", "starting_structure": "a calculated one, made by putting other elements into a structure from the Materials Project or the Crystallography Open Database and relaxing it with the learned potential PET-OMat"}, "values": {"refractive_index_at_long_wavelengths": 1.36, "electronic_permittivity": 1.84, "refractive_index_at_589_nm": 1.36, "birefringence_at_long_wavelengths": 0.001, "birefringence_at_589_nm": 0.001, "abbe_number": 150, "onset_of_direct_absorption_at_1_per_μm_eV": 11.07, "onset_above_band_gap_eV": 0.53, "onset_of_direct_absorption_at_10_per_μm_eV": 11.6, "direct_absorption_at_589_nm_per_μm": 0, "efficiency_of_an_ideal_solar_cell_0.5_μm_thick_by_direct_absorption_percent": 0.0}, "ground_state": {"method": "r²SCAN", "program": "dft", "energy_above_hull_meV_per_atom": 0, "magnetic_order": "none"}, "notes_on_the_results": {"notes": ["Every transition is moved up by 1.41 eV, which makes the least direct gap 10.62 eV, as in HSE06. The band gap in HSE06 is 10.54 eV, and without phonons nothing is absorbed between the two.", "The transition across r²SCAN's least direct gap, at Γ, is weak: its Kane energy 2|p|²/m is 0.51 eV, as a mean over polarisations (0.76 across c and 0.00 along c). That is summed over the 3 transitions within about 0.03 eV of the lowest. The first transition at that point whose mean Kane energy is 1 eV or more lies 0.61 eV higher.", "Direct absorption that is under 1 per μm, but can still matter in a thick piece, begins at the least direct gap of 10.62 eV.", "Some polarisation reaches 1 per μm at 10.92 eV, and at 11.32 eV all of them do, a spread of 0.40 eV. By axis, it is first reached at 10.92 eV across c and 11.32 eV along c.", "Up to 18 eV, the mean ε₂, smoothed by 0.1 eV, has peaks of 1.2 at 14.7 eV, 0.89 at 16.0 eV and 1.1 at 17.3 eV."]}, "run_times": {"this_property": ["HSE06 single point with band energies (12 atoms, 36 k-points, bands at 2 k-points): 12 s on 16 vCPUs (Intel Xeon).", "r²SCAN single point with independent-particle optics (12 atoms, 128 k-points, 84 bands, k·p interpolation between the k-points): 31 s on 4 vCPUs (Intel Xeon).", "r²SCAN single point with independent-particle optics (12 atoms, 128 k-points, 1 k-point for the optics, 31 empty bands): 11 s on 4 vCPUs (Intel Xeon).", "Together these used 6.0 vCPU-minutes."]}}